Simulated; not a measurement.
{"formula": "CoV2O6", "space_group": "P-1", "property": "Bader charges", "method": {"name": "r²SCAN+U (U = 2.3 eV on Co and 1 eV on V), with Bader's analysis of the density", "program": "our DFT code", "known_error": "In our tests on over 100 crystals, our DFT code's and VASP's mean charges of an element differed by 0.01 e in the median, and by about 0.3 e at most, in perchlorates, where our DFT code's match a calculation with all the electrons."}, "notes": ["Sites are numbered by element in the order of the structure's list, and are given only where an element's atoms differ by 0.05 e or more.", "A Bader charge is not an oxidation state: in a salt it's usually smaller, and in an alloy it also counts how the atoms share the space.", "Our own script averages the atoms' charges, and gives any maximum of the density on a bond between two like atoms of a non-metal or metalloid to those atoms.", "The remaining notes are on the crystal's structure and ground state.", "In our tests on oxides, the gap in r²SCAN with a U missed measured ones by 0.5 eV on average, and was about as often too wide as too narrow.", "r²SCAN+U can choose the wrong magnetic order, or give one to a crystal that really has none."], "caution": "The crystal's structure or ground state is in some doubt; see the notes after the results.", "structure": {"cell": {"a": 4.799, "b": 7.198, "c": 8.866, "alpha": 102.11, "beta": 90.15, "gamma": 93.88}, "sites": [["Co", "1a", 0, 0, 0], ["Co", "2i", 0.0137, 0.0143, 0.6671], ["V", "2i", 0.1196, 0.5823, 0.7632], ["V", "2i", 0.4545, 0.7121, 0.1066], ["V", "2i", 0.4583, 0.7122, 0.4687], ["O", "2i", 0.1076, 0.8211, 0.8009], ["O", "2i", 0.172, 0.8446, 0.1405], ["O", "2i", 0.173, 0.8438, 0.48], ["O", "2i", 0.2029, 0.5237, 0.2536], ["O", "2i", 0.2981, 0.5252, 0.5858], ["O", "2i", 0.2976, 0.5273, 0.9224], ["O", "2i", 0.3412, 0.1686, 0.3936], ["O", "2i", 0.3443, 0.1676, 0.9897], ["O", "2i", 0.3654, 0.2171, 0.7011]], "relaxed_in": "r²SCAN+U (U = 2.3 eV on Co and 1 eV on V)", "starting_structure": "a measured one from the Crystallography Open Database"}, "values": {"mean_charges_e": {"Co": 1.52, "V": 2.32, "O": -1.03}, "charges_of_unlike_sites_e": {"O1": -1.05, "O2": -1.04, "O3": -1.05, "O4": -1.03, "O5": -1.13, "O6": -1.13, "O7": -0.85, "O8": -0.87, "O9": -1.12}, "mean_basin_volumes_Å3": {"Co": 8.6, "V": 6.9, "O": 12.9}}, "ground_state": {"method": "r²SCAN+U", "program": "our DFT code", "energy_above_hull_meV_per_atom": 0, "magnetic_order": "ferromagnetic", "kind_of_order_is_decided_in_this_method": false}, "notes_on_the_results": {"notes": ["The remaining notes are on the crystal's structure and ground state.", "The magnetic order is undecided, since the lowest states are too close to rank with confidence."]}, "run_times": {"this_property": ["Our DFT code, r²SCAN+U single point with Bader charges (27 atoms, 160 k-points, spin-polarised): 87 s on 16 vCPUs (AMD EPYC)."]}}